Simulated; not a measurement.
{"formula": "CuZnF6", "space_group": "R-3", "property": "Bader charges", "method": {"name": "r²SCAN, with Bader's analysis of the density", "program": "our DFT code", "known_error": "In our tests on over 100 crystals, our DFT code's and VASP's mean charges of an element differed by 0.01 e in the median, and by about 0.3 e at most, in perchlorates, where our DFT code's match a calculation with all the electrons."}, "notes": ["A Bader charge is not an oxidation state: in a salt it's usually smaller, and in an alloy it also counts how the atoms share the space.", "Our own script averages the atoms' charges, and gives any maximum of the density on a bond between two like atoms of a non-metal or metalloid to those atoms.", "Electrons between the atoms, as in an electride, count as an atom's unless the density has a maximum there.", "The remaining notes are on the crystal's structure and ground state.", "Without a U, r²SCAN can turn an insulating oxide or halide with moments into a metal.", "r²SCAN can give a metal moments that are too large, or that the real one lacks, and can choose the wrong order."], "caution": "The crystal's structure or ground state is in some doubt; see the notes after the results.", "structure": {"cell": {"a": 4.955, "c": 13.111}, "sites": [["Cu", "3a", 0, 0, 0], ["Zn", "3b", 0, 0, 0.5], ["F", "18f", 0.0121, 0.3862, 0.7477]], "relaxed_in": "r²SCAN", "starting_structure": "a calculated one from the Alexandria database"}, "values": {"mean_charges_e": {"Cu": 1.83, "Zn": 1.7, "F": -0.59}, "mean_basin_volumes_Å3": {"Cu": 6.5, "Zn": 7.6, "F": 13.1}}, "ground_state": {"method": "r²SCAN", "program": "our DFT code", "energy_above_hull_meV_per_atom": 33, "magnetic_order": "ferromagnetic"}, "notes_on_the_results": {"notes": ["The remaining notes are on the crystal's structure and ground state.", "The Cu ions lie on a symmetry axis and, by a rough count from the net moment, may have their d level partly filled, and no run started from a Jahn–Teller distortion that alternates from ion to ion. So r²SCAN could have missed a gap that needs such a distortion, or an order of the orbitals or charges."]}, "run_times": {"this_property": ["Our DFT code, r²SCAN single point with Bader charges (8 atoms, 10×10×10 k-mesh, spin-polarised): 27 s on 16 vCPUs (AMD EPYC)."]}}